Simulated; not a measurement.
{"formula": "La3CuSiSe7", "space_group": "P6_3", "property": "doping limits", "method": {"name": "r²SCAN+rVV10 supercells of the charged native defects, at one k-point, corrected for their size, and set against HSE06's band edges", "program": "VASP 6.6.1, with our DFT code for the band edges and the permittivity, and pydefect 0.10.1 for the correction", "known_error": "Where two crystals' limits differed by 0.75 eV or more, the one with the lower value had reached the higher measured carrier density in 26 of 26 p-type pairs, mostly against three oxides, and 36 of 47 n-type ones, and in wide gaps the limits can be too hopeful by 0.7 eV or more."}, "notes": ["A limit is the Fermi level at which the first of these native defects costs nothing, and says nothing of whether a dopant dissolves or is shallow.", "The remaining notes are on the crystal's structure and ground state.", "r²SCAN+rVV10 puts Cu's and Ag's filled d levels too high, so such a compound's gap is typically 0.6 to 1.1 eV too narrow, and can close."], "structure": {"cell": {"a": 10.713, "c": 6.099}, "sites": [["La", "6c", 0.1281, 0.3565, 0], ["Cu", "2a", 0, 0, 0.4748], ["Si", "2b", "1/3", "2/3", 0.5874], ["Se", "2b", "1/3", "2/3", 0.2191], ["Se", "6c", 0.0899, 0.2516, 0.4855], ["Se", "6c", 0.1079, 0.5837, 0.7292]], "relaxed_in": "r²SCAN+rVV10", "starting_structure": "a calculated one from the Materials Project"}, "values": {"host_band_gap_eV": 2.27, "p_type_limit_above_valence_band_eV": -0.17, "n_type_limit_below_conduction_band_eV": 0.44, "growth_for_these_limits": "the best for each doping"}, "ground_state": {"method": "r²SCAN+rVV10", "program": "our DFT code", "energy_above_hull_meV_per_atom": 0, "magnetic_order": "none"}, "notes_on_the_results": {"notes": ["The limits are from vacancies of La, Cu, Si and Se; the vacancy of a whole SiSe₄ ion; interstitial La, Cu, Si and Se; the antisites Se on La, Se on Cu, Se on Si, La on Se, La on Cu, Cu on Se, Si on La, Si on Cu, Cu on La, Cu on Si and Si on Se. Net charges are in brackets, with any spin. With its electrons paired, each is taken at its usual charges, or, if it has none, at growing charges of both signs, up to one that is too great for it, and beyond 4 only as far as its ions' full charges lead. Unpaired electrons are tried where one of those states has a level for them. A listed state needn't be the defect's stable one anywhere in the gap, and at a high charge may include carriers that the host traps beside it. No molecular ion was calculated as an interstitial. The supercell has 48 atoms, and its images lie 10.7 Å apart. There, at one mean-value k-point, away from Γ, VASP relaxed 125 defect structures with PBEsol, and then, with r²SCAN+rVV10, each defect's best at each charge that it held. A relaxation stops, often at its first step in the second functional, once it is predicted to gain under 4 meV more in the first or 8 meV in the second, and that gain is counted. One that runs out of steps may have up to 50 meV left. The size correction (after Kumagai and Oba) uses a static permittivity of 14.6 to 15.7 by axis.", "Aligned by the mean electrostatic potential, HSE06's valence-band top lies 0.35 eV below r²SCAN+rVV10's, and its conduction-band bottom 0.16 eV above r²SCAN+rVV10's, whose gap is 1.77 eV with the supercell's settings. The chemical potentials are bounded by the crystal's competing phases, calculated in our DFT code with r²SCAN+rVV10 at 0 K. Any lower form of its own formula is ignored.", "p-type limit: −0.17 eV, counted from the valence-band top into the gap, and so inside the band. Only with the Fermi level there would interstitial Cu (+) and Si on Cu (3+) cost nothing. By HSE06's edges that is too near the edge to tell whether p-type doping is hindered. This is in the growth that favours p-type doping most, with chemical potentials, counted from the elements at 0 K, of −5.58 eV for La, −0.12 eV for Cu, −1.62 eV for Si and −0.28 eV for Se, in equilibrium with solid Cu₃Se₂ from the Materials Project and solid LaSe₂ from the Materials Project.", "In that growth, with the Fermi level at the valence-band top, the formation energies, in the order in which the donors would pin it, are 0.17 eV for interstitial Cu (+), 0.51 eV for Si on Cu (3+), 0.74 eV for the Se vacancy (2+), 1.17 eV for Se on Cu (3+), 0.88 eV for Si on Cu (2+, spin 1/2), 1.03 eV for Se on Cu (2+, spin 1/2), 1.72 eV for Cu on Se (3+), 2.61 eV for interstitial Si (4+), 1.32 eV for La on Cu (2+), 2.84 eV for the SiSe₄ vacancy (4+), 4.07 eV for La on Se (5+), 2.97 eV for interstitial Si (3+, spin 1/2), 2.04 eV for Se on Si (2+), 3.09 eV for interstitial La (3+), 1.05 eV for Se on Cu (+), 4.56 eV for La on Se (4+, spin 1/2), 4.32 eV for La on Se (3+), 2.96 eV for Cu on Se (2+, spin 1/2), 1.49 eV for Se on Si (+, spin 1/2), 1.91 eV for Cu on Se (+), 4.18 eV for interstitial La (2+, spin 1/2), 2.25 eV for the Se vacancy (+, spin 1/2), 2.40 eV for Se on La (+), 5.08 eV for La on Se (2+, spin 1/2), 2.68 eV for Si on La (+), 3.26 eV for La on Cu (+, spin 1/2) and 6.54 eV for La on Se (+, spin 1). Where a defect costs more at a greater charge, by these energies it never takes that charge with the Fermi level in the gap. Interstitial Cu (+) has 4 Se at 2.34 to 2.50 Å and 1 Si at 2.60 Å.", "n-type limit: 0.44 eV, counted from the conduction-band bottom into the gap. With the Fermi level there, the Cu vacancy (−) and Cu on Si (3−) cost nothing. This is in the growth that favours n-type doping most, with chemical potentials, counted from the elements at 0 K, of −4.49 eV for La, −0.01 eV for Cu, −0.38 eV for Si and −0.93 eV for Se, in equilibrium with solid La₂Se₃ (structure by analogy) and solid Cu₄Si from our own calculations. The limit depends on how stable solid Cu₄Si really is, for which only a predicted structure was used.", "In that growth, with the Fermi level at the conduction-band bottom, the formation energies, in the order in which the acceptors would pin it, are −0.44 eV for the Cu vacancy (−), −1.31 eV for Cu on Si (3−), −0.41 eV for Cu on Si (2−, spin 1/2), −0.47 eV for the La vacancy (3−), −0.39 eV for the Si vacancy (4−), 0.07 eV for Cu on La (2−), 0.61 eV for Se on La (5−), 0.51 eV for the Si vacancy (3−, spin 1/2), 0.77 eV for Se on La (4−, spin 1/2), 1.55 eV for Se on La (3−), 1.08 eV for interstitial Se (2−), 1.08 eV for the La vacancy (2−, spin 1/2), 1.91 eV for Se on La (2−, spin 1/2), 3.10 eV for Cu on Se (3−), 2.17 eV for Si on Se (2−), 5.43 eV for La on Se (4−, spin 1/2), 2.81 eV for Cu on Se (2−, spin 1/2), 4.83 eV for La on Se (3−), 1.94 eV for Cu on La (−, spin 1/2), 2.07 eV for interstitial Se (−, spin 1/2), 4.62 eV for La on Se (2−, spin 1/2), 2.52 eV for Se on La (−), 2.54 eV for Si on Se (−, spin 1/2), 2.55 eV for Cu on Se (−) and 7.00 eV for La on Se (−). Where a defect costs more at a greater charge, by these energies it never takes that charge with the Fermi level in the gap. Around the Cu vacancy (−), its 3 nearest Se (at first 2.37 Å away) move about 0.05 Å outwards.", "Se on La (3+) and Se on La (2+) are left out, since each doesn't hold that charge here, and takes electrons from the valence band or from distant atoms. The Se vacancy (2−) and the Se vacancy (−) are left out, since each doesn't hold that charge here, and gives electrons to the conduction band or to distant atoms. Whether a defect holds a charge was tested only in PBEsol or r²SCAN, so a state that is left out might be held with the Fermi level between r²SCAN's band edge and HSE06's. The p-type limit lies beyond r²SCAN's own band edge, so such a state could pin the Fermi level sooner. A hole or an electron in a wide orbital that is made of a band's own states is taken to move with that band's edge from r²SCAN to HSE06. The formation energies above include that change, which is 0.70 eV for Se on Si (2+), 0.35 eV for the La vacancy (2−, spin 1/2), 0.16 eV for La on Se (4−, spin 1/2) and 0.35 eV for Cu on La (−, spin 1/2)."]}, "run_times": {"this_property": ["Our DFT code, r²SCAN single point (24 atoms, 36 k-points): 43 s on 4 vCPUs (AMD EPYC).", "Our DFT code, r²SCAN single point (24 atoms, 96 k-points): 17 s on 16 vCPUs (AMD EPYC).", "Our DFT code, r²SCAN single point with band energies, 2 runs (24 atoms, 36 k-points): 35 s (bands at 37 k-points) and 36 s (bands at 27 k-points) on 16 vCPUs (AMD EPYC).", "Our DFT code, HSE06 single point with band energies (24 atoms, 36 k-points, bands at 3 k-points): 6.8 min on 32 vCPUs (AMD EPYC).", "Our DFT code, r²SCAN single point with band energies (24 atoms, 45 k-points, bands at 4 k-points): 44 s on 4 vCPUs (AMD EPYC).", "Our DFT code, r²SCAN DFPT Γ-point phonons, permittivity and Born charges with their ground state (24 atoms, 45 k-points, further k-points of its own for the field's response): 3.4 min on 16 vCPUs (AMD EPYC).", "pydefect, finite-size charge corrections, 180 runs: 2 to 3 s each on 4 vCPUs (AMD EPYC), summing to 6.9 min.", "Its runs, timed or not, include those on the perfect crystal, and any on an element, but not those behind its hull of competing phases."]}}